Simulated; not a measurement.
{"formula": "AgMg2InSe4", "space_group": "Cm", "property": "self-trapping of a carrier as a small polaron", "of": {"carrier": "electron"}, "method": {"name": "r²SCAN+rVV10 supercell at one k-point, searched from several distortions in PBEsol, with the carrier's self-interaction avoided by taking its energy from an orbital of the distorted, neutral cell and its forces from a run with a twentieth of it, and corrected for the cell's size", "program": "VASP 6.6.1, with our DFT code for the permittivities, and pydefect 0.10.1 for the correction", "known_error": "In 34 cases in oxides and halides, of which only three were free holes, it agreed with measurement on whether a carrier traps itself."}, "notes": ["A starting distortion around a single atom was calculated for In, and for no other element.", "Only a few of the crystal's bonds and sites were distorted, so a trap elsewhere isn't ruled out.", "The remaining notes are on the crystal's structure and ground state.", "r²SCAN+rVV10 puts Cu's and Ag's filled d levels too high, so such a compound's gap is typically 0.6 to 1.1 eV too narrow, and can close."], "structure": {"cell": {"a": 15.444, "b": 4.238, "c": 7.34, "beta": 117.11}, "sites": [["Ag", "2a", 0, 0, 0], ["Mg", "2a", 0.2277, 0, 0.5757], ["Mg", "2a", 0.7388, 0, 0.0929], ["In", "2a", 0.4761, 0, 0.52], ["Se", "2a", 0.1876, 0, 0.2022], ["Se", "2a", 0.413, 0, 0.7843], ["Se", "2a", 0.6687, 0, 0.6945], ["Se", "2a", 0.9296, 0, 0.2799]], "relaxed_in": "r²SCAN+rVV10", "starting_structure": "a calculated one, made by putting other elements into a structure from the Materials Project or the Crystallography Open Database and relaxing it with the learned potential PET-OMat"}, "values": {"trapping_energy_eV": 0.0}, "ground_state": {"method": "r²SCAN+rVV10", "program": "our DFT code", "energy_above_hull_meV_per_atom": 36, "magnetic_order": "none"}, "notes_on_the_results": {"notes": ["The supercell has 48 atoms, and its images lie 10.1 Å apart. In that cell, at one mean-value k-point, away from Γ, VASP relaxed two starting distortions with PBEsol, in which none bound the electron, and then the likeliest that hadn't stayed localised with r²SCAN+rVV10. In r²SCAN+rVV10, at that k-point, the undistorted cell's lowest empty orbital is 48% on In and 47% on Se, counting only what lies within spheres about the atoms, which would miss much of it if it is s-like.", "No self-trapped electron was found. Held on and around one In (one with 4 Se neighbours), it costs 0.9 eV more than a free one in PBEsol. From the likeliest other starting structure it spread too far to count as localised in both functionals, even when the forces that it exerts on the atoms were artificially increased. So the trapping energy is given as 0. A large polaron, wider than the cell, isn't ruled out."]}, "run_times": {"this_property": ["Our DFT code, r²SCAN single point, 2 runs (8 atoms): 10 s (48 k-points) and 22 s (200 k-points) on 4 vCPUs (AMD EPYC).", "Our DFT code, r²SCAN single point with band energies (8 atoms, 120 k-points, bands at 146 k-points): 12 s on 16 vCPUs (AMD EPYC).", "Our DFT code, r²SCAN single point with band energies (8 atoms, 120 k-points, bands at 21 k-points): 20 s on 4 vCPUs (AMD EPYC).", "Our DFT code, r²SCAN DFPT Γ-point phonons, permittivity and Born charges with their ground state (8 atoms, 200 k-points, further k-points of its own for the field's response): 2.0 min on 16 vCPUs (AMD EPYC).", "pydefect, finite-size charge corrections, 2 runs: 2 s each on 4 vCPUs (AMD EPYC)."]}}